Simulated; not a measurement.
{"formula": "PdPt8Cu2", "space_group": "C2/m", "property": "orbital make-up of the electronic states", "method": {"name": "r²SCAN, with Löwdin's projections of the states", "program": "our DFT code", "known_error": "In our tests on 61 crystals, our DFT code and VASP agreed within 0.05 eV on a centre and 1 point on a share nine times in ten, but another choice of orbitals often changes a share by 10 to 60% of itself, and typically moves a centre by 0.1 eV, or by 0.3 for an early metal's d and 0.7 for a metal's p."}, "notes": ["Our DFT code projects the states on free atoms' orbitals, made orthogonal by Löwdin's method, and our own script averages over energy, so counts and shares are approximate.", "A shell's centre is the mean energy of the middle 80% of its filled states, over all its element's atoms, and its marks are the means around their 10% and 90% points. Its count includes its share of the bonds, so a formally empty shell has one too.", "Energies are from the Fermi level, and states are counted down to −12 eV. A shell may have gaps between its marks, so its centre is a mean and needn't be a level. Weight in a distant band can pull a mark far out, and the centre too.", "Densities of states are of both spins, and are converged to about 5%, except beside narrow peaks and in dips. Those at the Fermi level are averaged over about 0.1 eV, so beside a steep edge they take in its tail.", "The rest of the states lies in shells that aren't named, such as most elements' outer s, or in no orbital, as between the atoms. Most metals' empty p shells aren't projected on, so their neighbours' counts and shares take in part of that weight.", "These states are calculated without spin–orbit coupling, which would split Pt 5d."], "values": {"filled_shells": {"Pd 4d": {"electrons_per_atom": 9.2, "centre_eV": -2.88, "lower_mark_eV": -5.6, "upper_mark_eV": -0.6}, "Pt 5d": {"electrons_per_atom": 9.0, "centre_eV": -3.33, "lower_mark_eV": -5.9, "upper_mark_eV": -0.6}, "Cu 3d": {"electrons_per_atom": 9.7, "centre_eV": -2.28, "lower_mark_eV": -4.1, "upper_mark_eV": -0.9}}, "states_at_the_fermi_level_per_eV_per_atom": 1.14, "mean_states_per_eV_per_atom_in_ranges_from_the_fermi_level": {"−1.5 to 0 eV": 1.44, "−0.3 to 0 eV": 1.35, "0 to 0.3 eV": 0.95, "0 to 1.5 eV": 0.47}, "shares_at_the_fermi_level_percent": {"Pt 5d": 79, "Pd 4d": 9, "Cu 3d": 6, "the rest": 6}, "states_at_the_fermi_level_per_eV_per_atom_of_its_element": {"Pd 4d": 1.17, "Pt 5d": 1.23, "Cu 3d": 0.37}}, "structure": {"cell": {"a": 13.985, "b": 3.88, "c": 6.139, "beta": 105.04}, "sites": [["Pd", "2a", 0, 0, 0], ["Pt", "4i", 0.0962, 0, 0.4539], ["Pt", "4i", 0.1833, 0, 0.9109], ["Pt", "4i", 0.3594, 0, 0.8061], ["Pt", "4i", 0.4513, 0, 0.2753], ["Cu", "4i", 0.2721, 0, 0.3658]], "relaxed_in": "r²SCAN", "starting_structure": "a calculated one from the Alexandria database"}, "ground_state": {"method": "r²SCAN", "program": "our DFT code", "energy_above_hull_meV_per_atom": 28, "magnetic_order": "none"}, "notes_on_the_results": {"notes": ["Within 1.5 eV of the Fermi level the density of states, per eV and atom and averaged over about 0.1 eV, is highest (1.56) at −1.10 eV. Within 1.5 eV of the Fermi level it is lowest (0.25) at +1.05 eV."]}, "run_times": {"this_property": ["Our DFT code, r²SCAN single point with density of states (11 atoms, 600 k-points, 3,564-point k-mesh for the density of states): 2.1 min on 16 vCPUs (Intel Xeon)."]}}